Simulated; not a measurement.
{"formula": "NbRhGa", "space_group": "P6_3/mmc", "property": "plasma frequency and Fermi velocity", "method": {"name": "r²SCAN", "program": "The DFT code and BoltzTraP2 26.3.1", "known_error": "In our tests on 28 metals, its plasma frequencies missed the measured ones by 13% in the median and were mostly too high, most of all in the magnets Fe and FeSn, at 1.7 and 2.6 times the measured."}, "notes": ["BoltzTraP2 interpolated the bands from 2898 irreducible k-points. The sums over the Fermi surface are at 300 K, without spin–orbit coupling. The plasma frequency is Drude's, unscreened. All electrons are taken to have one mean free path λ, which isn't calculated. Correlations that make electrons heavier are left out."], "values": {"plasma_frequency_eV": 5.18, "rms_fermi_velocity_1e5_m_per_s": 6.4, "resistivity_times_mean_free_path_1e-16_ohm_m2": 12.5, "lowest_plasma_frequency_eV": 4.12, "highest_plasma_frequency_eV": 6.84, "resistivity_times_mean_free_path_along_best_axis_1e-16_ohm_m2": 9.29, "resistivity_times_mean_free_path_along_worst_axis_1e-16_ohm_m2": 15.2}, "structure": {"cell": {"a": 4.457, "c": 5.254}, "sites": [["Nb", "2a", 0, 0, 0], ["Rh", "2c", "1/3", "2/3", 0.25], ["Ga", "2d", "1/3", "2/3", 0.75]], "relaxed_in": "r²SCAN", "starting_structure": "a calculated one from the Open Quantum Materials Database"}, "ground_state": {"method": "r²SCAN", "program": "dft", "energy_above_hull_meV_per_atom": 0, "magnetic_order": "none"}, "notes_on_the_results": {"notes": ["The plasma frequency is 4.12 eV in the ab plane and 6.84 along c, with a root mean square of 5.18. On their own k-mesh, these sums have 0.38 states per eV and atom at the Fermi level.", "The resistivity times λ is 15.2 × 10⁻¹⁶ Ω m² in the ab plane and 9.29 along c, with a harmonic mean of 12.5."]}, "run_times": {"this_property": ["r²SCAN single point with band energies, 6 runs (6 atoms, 648 k-points): from 10 s (bands at 80 k-points) to 23 s (bands at 320 k-points) on 4 vCPUs (AMD EPYC), summing to 1.8 min.", "r²SCAN single point with band energies, 4 runs (6 atoms, 648 k-points): from 7 s (bands at 480 k-points) to 12 s (bands at 1,449 k-points) on 16 vCPUs (AMD EPYC), summing to 40 s.", "BoltzTraP2, band interpolation and Boltzmann transport, 5 runs (6 atoms, 7 bands): from 7 s (80 irreducible k-points) to 1.8 min (2,898 irreducible k-points) on 4 vCPUs (AMD EPYC), summing to 2.5 min.", "Together these used 28 vCPU-minutes."]}}